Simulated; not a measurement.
{"formula": "LiPrO2", "space_group": "P2_1/c", "property": "point defect", "of": {"defect": "C on O's site", "site": ["O", "4e", 0.4084, 0.2386, 0.9838]}, "method": {"name": "HSE06 supercell at one k-point, with the atoms held where r²SCAN left them after a search in PBEsol, and corrected for its size", "program": "VASP 6.6.1, with our DFT code for the band gap and the permittivities, and pydefect 0.10.1 for the correction"}, "notes": ["The remaining notes are on the crystal's structure and ground state.", "Pr is calculated as trivalent, with its 4f electrons held in the core, so their moment and levels are left out. Its PAW file is pslibrary's, regenerated with an added f projector that was set by agreement with VASP.", "Pr's filled 4f level can really lie above the anions' bands, and narrow the gap greatly.", "The gap in r²SCAN is usually too narrow, unless a real 4f level lies inside it."], "caution": "Some of these results are doubtful; see the notes after them.", "values": {"host_band_gap_eV": 4.96, "stable_charges": [4, 3, 2, 0, -1, -2], "further_charges_may_be_stable": true, "transition_levels": [{"charges": "+4/+3", "above_valence_band_eV": 2.38, "below_conduction_band_eV": 2.58}, {"charges": "+3/+2", "above_valence_band_eV": 2.52, "below_conduction_band_eV": 2.44}, {"charges": "+2/0", "above_valence_band_eV": 2.67, "below_conduction_band_eV": 2.29}, {"charges": "0/-1", "above_valence_band_eV": 2.7, "below_conduction_band_eV": 2.26}, {"charges": "-1/-2", "above_valence_band_eV": 3.34, "below_conduction_band_eV": 1.61}]}, "structure": {"cell": {"a": 5.813, "b": 6.146, "c": 5.827, "beta": 102.26}, "sites": [["Li", "4e", 0.1638, 0.1418, 0.1888], ["Pr", "4e", 0.2989, 0.57, 0.1984], ["O", "4e", 0.0733, 0.6305, 0.7961], ["O", "4e", 0.4084, 0.2386, 0.9838]], "relaxed_in": "r²SCAN", "starting_structure": "a calculated one from the Materials Project"}, "ground_state": {"method": "r²SCAN", "program": "our DFT code", "energy_above_hull_meV_per_atom": 0, "magnetic_order_without_4f_moments": "none"}, "notes_on_the_results": {"notes": ["Charges from +4 to −2 were calculated, in a supercell of 64 atoms whose images lie 9.5 Å apart. There, at one mean-value k-point, away from Γ, VASP relaxed 25 defect structures with PBEsol, and then, with r²SCAN, the best at each charge that the defect held. A relaxation stops, often at its first step in the second functional, once it is predicted to gain under 4 meV more in the first or 8 meV in the second, and that gain is counted. One that runs out of steps may have up to 50 meV left. The size correction (after Kumagai and Oba) uses a static permittivity of 15.1 to 19.5 by axis. Of two sites it is on the one that is lowest at a charge of −2, by 0.19 eV in PBEsol. Its other charges were started only there, and on another site its levels may differ.", "VASP then ran HSE06 on seven of the defect's structures and on the perfect cell, with the atoms held. Those are the states that were stable in r²SCAN or might become so, and the hybrid hasn't tested any other charge. The valence-band top is the perfect cell's highest level, moved by r²SCAN's step from its k-point to the true top, and the gap of 5.0 eV is HSE06's by our DFT code. The 4f electrons of Pr are held in the core, so any band edge, level or trapping that they would bring is left out.", "As the Fermi level rises through the gap, the defect's charge goes from +4 to +3, then +2, then 0, then −1, then −2. (+4/+3) lies 2.38 eV above the valence-band top and 2.58 eV below the conduction-band bottom. (+3/+2) lies 2.52 eV above the valence-band top and 2.44 eV below the conduction-band bottom. (+2/0) lies 2.67 eV above the valence-band top and 2.29 eV below the conduction-band bottom. It takes more than one electron at once, but there the charge +1 lies 0.05 eV higher, so near that a negative U isn't shown. (0/−1) lies 2.70 eV above the valence-band top and 2.26 eV below the conduction-band bottom. (−1/−2) lies 3.34 eV above the valence-band top and 1.61 eV below the conduction-band bottom.", "Counting from the valence-band top, the study from r²SCAN's energies, in the same gap, has (+4/+3) at 2.19 eV; (+3/+2) at 2.42 eV; (+2/0) at 2.61 eV; (0/−1) at 2.79 eV; (−1/−2) at 3.51 eV.", "At a charge of −2, it has 2 Li at 2.19 to 2.22 Å and 4 Pr at 2.38 to 2.49 Å, where O had 2 Li at 2.12 Å and 4 Pr at 2.46 to 2.54 Å. At a charge of −1, with one unpaired electron and 60% of the atoms' spin on one C, it has 2 Li at 2.19 to 2.35 Å and 4 Pr at 2.39 to 2.58 Å, where O had 2 Li at 2.12 Å and 4 Pr at 2.46 to 2.54 Å. At a charge of 0, with two unpaired electrons and 66% of the atoms' spin on one C, it has 2 Li at 2.15 to 2.57 Å and 4 Pr at 2.50 to 2.63 Å, where O had 2 Li at 2.12 Å and 4 Pr at 2.46 to 2.54 Å. At a charge of +2, with two unpaired electrons and 55% of the atoms' spin on one C, it has 1 O at 1.33 Å, 1 Li at 2.13 Å and 2 Pr at 2.56 to 2.67 Å, where O had 2 Li at 2.12 Å and 4 Pr at 2.46 to 2.54 Å (of which 1 Li is now 2.33 Å away and 2 Pr are now 2.96 to 3.01 Å away), and lies 0.7 Å off the site, and one O atom has moved 1.0 Å towards the defect's site. At a charge of +3, with one unpaired electron and 55% of the atoms' spin on one C, it has 2 O at 1.42 Å, 2 Li at 2.11 to 2.24 Å and 1 Pr at 2.64 Å, where O had 2 Li at 2.12 Å and 4 Pr at 2.46 to 2.54 Å (of which 3 Pr are now 2.76 to 3.84 Å away), and lies 1.3 Å off the site, and 2 Li atoms have moved 0.8 to 1.0 Å off their sites.", "At a charge of +4, HSE06 leaves a force of 0.8 eV/Å, net of any in the perfect cell, on an atom, so that state might gain up to some tenths of an eV by relaxing.", "At a charge of +4 at least one starting structure didn't settle, or rearranged the whole cell, and is left out. A real Pr ion may take a hole itself, and turn tetravalent, so a state or level that has holes on other atoms may not be real.", "No charge more positive than +4 was calculated, though it may reach one, so a level may be missing. Each charge's spin was chosen at a k-point that splits degenerate levels, and in PBEsol unless another came close there, so a higher one may be the true one. Only the nearest neighbours are listed, so longer bonds may be left out.", "The charge +3 is stable by only 0.07 eV, which is within this method's error, so it may not be stable at all. HSE06 often makes so wide a gap too narrow, by a few tenths of an eV or, in the widest, by over 2 eV, so levels may lie further from one edge or both than is given, and one just inside the true gap may be missed.", "The remaining notes are on the crystal's structure and ground state.", "Learned potentials relaxed some other structures of this formula and put them higher, and DFT didn't calculate them, so one may still be lower."], "on_the_method": {"known_error": "Only two deep acceptors' levels were checked, which were 0.06 and 0.13 eV deeper than measured."}}, "run_times": {"this_property": ["Our DFT code, r²SCAN single point (16 atoms, 48 k-points): 10 s on 4 vCPUs (AMD EPYC).", "Our DFT code, HSE06 single point with band energies (16 atoms, 30 k-points, bands at 3 k-points): 73 s on 16 vCPUs (AMD EPYC).", "Our DFT code, r²SCAN single point with band energies (16 atoms, 90 k-points, bands at 4 k-points): 12 s on 4 vCPUs (AMD EPYC).", "Our DFT code, r²SCAN DFPT Γ-point phonons, permittivity and Born charges with their ground state (16 atoms, 48 k-points, 4×4×4 k-mesh for the field's response in a reduced basis, 128-point k-mesh for the sum of the electric susceptibility): 4.5 min on 16 vCPUs (AMD EPYC).", "pydefect, finite-size charge corrections, 33 runs: 1 to 4 s each on 4 vCPUs (AMD EPYC), summing to 78 s.", "Its runs, timed or not, include those on the perfect crystal, and the semilocal search for the defect's structures."]}}